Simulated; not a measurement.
{"formula": "CuMgO2", "space_group": "Cmmm", "property": "altermagnetism and spin splitting", "method": {"name": "r²SCAN+U (U = 3 eV on Cu)", "program": "dft", "known_error": "Its classing of a given order agreed with a second analysis for all 137 antiferromagnets in our tests, so it is as sure as the calculated order and structure."}, "notes": ["These values belong to the calculated collinear order, which may well not be the real one, and another order would have others.", "In the calculated order, spins are parallel out to 3.96 Å, and opposed in all of the Cu1–Cu2 pairs at 5.34 Å and in none of the Cu1–Cu1 pairs at 5.46 Å. An element's sites are numbered as they come in the structure. The real crystal's pattern can be another.", "The remaining notes are on the crystal's structure and ground state.", "r²SCAN+U can choose the wrong magnetic order, or give one to a crystal that really has none."], "caution": "The crystal's structure or ground state is in some doubt; see the notes after the results.", "structure": {"cell": {"a": 5.464, "b": 10.672, "c": 2.864}, "sites": [["Cu", "2a", 0, 0, 0], ["Cu", "2b", 0.5, 0, 0], ["Mg", "4f", 0.25, 0.25, 0.5], ["O", "4i", 0, 0.1748, 0], ["O", "4j", 0, 0.3886, 0.5]], "relaxed_in": "r²SCAN+U (U = 3 eV on Cu)", "starting_structure": "a calculated one from the Alexandria database"}, "values": {"is_altermagnet": false, "largest_spin_moment_within_a_sphere_μB": 0.29}, "ground_state": {"method": "r²SCAN+U", "program": "dft", "energy_above_hull_meV_per_atom": 156, "magnetic_order": "antiferromagnetic"}, "notes_on_the_results": {"notes": ["It isn't an altermagnet, since a translation takes one spin's atoms to the other's, which makes the two spins' bands the same at every k-point. None of the orders that were searched is one.", "The remaining notes are on the crystal's structure and ground state.", "Another structure of this formula, one from the Materials Project in space group Cmme, lies 127 meV per atom below the crystal.", "The crystal comes out as a metal with its U, which suits insulators: a U favours moments, and an order of charges or orbitals that would open a gap can be missed."]}}